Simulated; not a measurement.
{"series": "A free film of polar orthorhombic (Pca2₁) HfO2 with (010) faces, at its crystal's own lattice, with 2 × (H2O taken up) on each face of the cell", "what_changes": "the thickness", "about": "These values are gathered from the members' own records, and the series may have further members that aren't given here. A pair of members is compared in the methods that have both. The methods disagree on it if two put it in opposite orders, each by more than any stated margin, and it's otherwise too close to tell if one is within that margin. Signs are counted likewise. A percentage is null where the mean size is within the margin. Agreement between methods doesn't show that they're right.", "quantities": [{"quantity": "the mean surface energy of its two faces, against free H2O at 0 K, in J/m²", "methods_and_checks": ["Single points, in VASP unless another code is named, on r²SCAN+rVV10 structures that the learned potential PET-MAD searched, at 0 K with static nuclei. One-shot HSE06 is HSE06's energy and levels on r²SCAN+rVV10's orbitals, without self-consistency. r²SCAN+rVV10's adsorption energies of water, with no vibrations, against 10 heats measured on oxides' powders: 39% off on average (our mark is 25%), and 10 are too large in size; the changes between them are 59% off (mark 50%), and 26 of 33 go the right way. This missed our marks. r²SCAN+rVV10's adsorption energies of water and ammonia, with no vibrations, against 6 from thermal desorption off single faces of TiO2 and MgO: 24% off on average (our mark is 25%), and 5 are too large in size; the changes between them are 40% off (mark 50%), and 6 of 6 go the right way. This met our marks. r²SCAN+rVV10's surface energies with water, against 7 measured on powders: 62% off on average (our mark is 25%), and 0 are too large in size; the changes between them are 92% off (mark 50%), and 13 of 17 go the right way. This missed our marks. A search with twice the effort, from another seed, found a lower form, by over 0.02 J/m², in 3 of 34 films with an ending or moved ions that keep their phase. The largest gain was 0.09 J/m², or 8% of their mean surface energy. The records give the forms so found, but a film with no such start may have missed as much."], "members": [{"member": "2 layers", "note": "A film that we count as having left this phase is 0.05 J/m² lower in r²SCAN+rVV10. It lies on another cut of the crystal than the one that breaks the fewest bonds, on which it ended higher or left its phase. Like films may lie on either cut, and a difference between them can be mainly due to that. Though it passes our marks, it may lie between the polar and antipolar phases, so its energy and stress aren't counted as its faces' own. The bare film that its change counts from lies on another cut of the crystal, so that change includes rearranging the film from one cut to the other. The bare film that its change counts from is only metastable, 0.49 J/m² over one that has left the phase, in r²SCAN+rVV10. It's so thin that its middle lacks one of the crystal's sorts of anion, so our marks don't show whether it keeps the crystal's polarisation, and no shift is given."}, {"member": "4 layers", "note": "The bare film that its change counts from is only metastable, 0.41 J/m² over one that has left the phase, in r²SCAN+rVV10.", "r²SCAN+rVV10": -0.142, "r²SCAN": -0.185, "PBEsol": -0.2, "LDA": -0.498, "one-shot HSE06": -0.07, "HSE06": -0.075}, {"member": "6 layers", "note": "The bare film that its change counts from is only metastable, 0.44 J/m² over one that has left the phase, in r²SCAN+rVV10.", "r²SCAN+rVV10": -0.138, "r²SCAN": -0.183, "PBEsol": -0.198, "LDA": -0.496, "one-shot HSE06": -0.066, "HSE06": -0.071}, {"member": "8 layers", "note": "The bare film that its change counts from is only metastable, 0.14 J/m² over one that has left the phase, in r²SCAN+rVV10.", "r²SCAN+rVV10": -0.139, "r²SCAN": -0.184, "PBEsol": -0.199, "LDA": -0.496, "one-shot HSE06": -0.067, "HSE06": -0.072}], "agreement": {"margin": 0.02, "all methods": {"on_each_member's_sign": {"agree": 3, "disagree": 0}, "on_each_pair's_order": {"agree": 0, "disagree": 0, "too_close_to_tell": 3}}, "r²SCAN against r²SCAN+rVV10": {"on_each_member's_sign": {"agree": 3, "disagree": 0}, "on_each_pair's_order": {"agree": 0, "disagree": 0, "too_close_to_tell": 3}, "mean_difference": -0.0443, "mean_absolute_difference_as_percent_of_the_mean_size": 31.7, "mean_absolute_difference_in_changes_between_members_as_percent_of_their_mean_size": null}, "PBEsol against r²SCAN+rVV10": {"on_each_member's_sign": {"agree": 3, "disagree": 0}, "on_each_pair's_order": {"agree": 0, "disagree": 0, "too_close_to_tell": 3}, "mean_difference": -0.0593, "mean_absolute_difference_as_percent_of_the_mean_size": 42.5, "mean_absolute_difference_in_changes_between_members_as_percent_of_their_mean_size": null}, "LDA against r²SCAN+rVV10": {"on_each_member's_sign": {"agree": 3, "disagree": 0}, "on_each_pair's_order": {"agree": 0, "disagree": 0, "too_close_to_tell": 3}, "mean_difference": -0.357, "mean_absolute_difference_as_percent_of_the_mean_size": 255.6, "mean_absolute_difference_in_changes_between_members_as_percent_of_their_mean_size": null}, "one-shot HSE06 against r²SCAN+rVV10": {"on_each_member's_sign": {"agree": 3, "disagree": 0}, "on_each_pair's_order": {"agree": 0, "disagree": 0, "too_close_to_tell": 3}, "mean_difference": 0.072, "mean_absolute_difference_as_percent_of_the_mean_size": 51.6, "mean_absolute_difference_in_changes_between_members_as_percent_of_their_mean_size": null}, "HSE06 against r²SCAN+rVV10": {"on_each_member's_sign": {"agree": 3, "disagree": 0}, "on_each_pair's_order": {"agree": 0, "disagree": 0, "too_close_to_tell": 3}, "mean_difference": 0.067, "mean_absolute_difference_as_percent_of_the_mean_size": 48.0, "mean_absolute_difference_in_changes_between_members_as_percent_of_their_mean_size": null}}}, {"quantity": "the film's energy over the compound's usual crystal, against free H2O at 0 K, in meV per cation", "methods_and_checks": ["Single points, in VASP unless another code is named, on r²SCAN+rVV10 structures that the learned potential PET-MAD searched, at 0 K with static nuclei. One-shot HSE06 is HSE06's energy and levels on r²SCAN+rVV10's orbitals, without self-consistency. r²SCAN+rVV10's adsorption energies of water, with no vibrations, against 10 heats measured on oxides' powders: 39% off on average (our mark is 25%), and 10 are too large in size; the changes between them are 59% off (mark 50%), and 26 of 33 go the right way. This missed our marks. r²SCAN+rVV10's adsorption energies of water and ammonia, with no vibrations, against 6 from thermal desorption off single faces of TiO2 and MgO: 24% off on average (our mark is 25%), and 5 are too large in size; the changes between them are 40% off (mark 50%), and 6 of 6 go the right way. This met our marks. r²SCAN+rVV10's surface energies with water, against 7 measured on powders: 62% off on average (our mark is 25%), and 0 are too large in size; the changes between them are 92% off (mark 50%), and 13 of 17 go the right way. This missed our marks. A search with twice the effort, from another seed, found a lower form, by over 0.02 J/m², in 3 of 34 films with an ending or moved ions that keep their phase. The largest gain was 0.09 J/m², or 8% of their mean surface energy. The records give the forms so found, but a film with no such start may have missed as much."], "members": [{"member": "2 layers", "note": "A film that we count as having left this phase is 0.05 J/m² lower in r²SCAN+rVV10. It lies on another cut of the crystal than the one that breaks the fewest bonds, on which it ended higher or left its phase. Like films may lie on either cut, and a difference between them can be mainly due to that. Though it passes our marks, it may lie between the polar and antipolar phases, so its energy and stress aren't counted as its faces' own. The bare film that its change counts from lies on another cut of the crystal, so that change includes rearranging the film from one cut to the other. The bare film that its change counts from is only metastable, 0.49 J/m² over one that has left the phase, in r²SCAN+rVV10. It's so thin that its middle lacks one of the crystal's sorts of anion, so our marks don't show whether it keeps the crystal's polarisation, and no shift is given.", "r²SCAN+rVV10": -77.0, "r²SCAN": -88.8, "PBEsol": -117.9, "LDA": -400.1, "one-shot HSE06": 29.5, "HSE06": 25.5}, {"member": "4 layers", "note": "The bare film that its change counts from is only metastable, 0.41 J/m² over one that has left the phase, in r²SCAN+rVV10.", "r²SCAN+rVV10": -13.6, "r²SCAN": -14.5, "PBEsol": -22.2, "LDA": -156.0, "one-shot HSE06": 43.1, "HSE06": 41.5}, {"member": "6 layers", "note": "The bare film that its change counts from is only metastable, 0.44 J/m² over one that has left the phase, in r²SCAN+rVV10.", "r²SCAN+rVV10": 7.0, "r²SCAN": 11.5, "PBEsol": 5.7, "LDA": -87.2, "one-shot HSE06": 53.7, "HSE06": 52.9}, {"member": "8 layers", "note": "The bare film that its change counts from is only metastable, 0.14 J/m² over one that has left the phase, in r²SCAN+rVV10.", "r²SCAN+rVV10": 16.3, "r²SCAN": 23.8, "PBEsol": 19.1, "LDA": -53.3, "one-shot HSE06": 58.0, "HSE06": 57.6}], "agreement": {"margin": 3.0, "all methods": {"on_each_member's_sign": {"agree": 0, "disagree": 4}, "on_each_pair's_order": {"agree": 6, "disagree": 0}}, "r²SCAN against r²SCAN+rVV10": {"on_each_member's_sign": {"agree": 4, "disagree": 0}, "on_each_pair's_order": {"agree": 6, "disagree": 0}, "mean_difference": -0.175, "mean_absolute_difference_as_percent_of_the_mean_size": 21.7, "mean_absolute_difference_in_changes_between_members_as_percent_of_their_mean_size": 21.1}, "PBEsol against r²SCAN+rVV10": {"on_each_member's_sign": {"agree": 4, "disagree": 0}, "on_each_pair's_order": {"agree": 6, "disagree": 0}, "mean_difference": -12.0, "mean_absolute_difference_as_percent_of_the_mean_size": 47.1, "mean_absolute_difference_in_changes_between_members_as_percent_of_their_mean_size": 46.1}, "LDA against r²SCAN+rVV10": {"on_each_member's_sign": {"agree": 2, "disagree": 2}, "on_each_pair's_order": {"agree": 6, "disagree": 0}, "mean_difference": -157.0, "mean_absolute_difference_as_percent_of_the_mean_size": 552.5, "mean_absolute_difference_in_changes_between_members_as_percent_of_their_mean_size": 269.1}, "one-shot HSE06 against r²SCAN+rVV10": {"on_each_member's_sign": {"agree": 2, "disagree": 2}, "on_each_pair's_order": {"agree": 6, "disagree": 0}, "mean_difference": 62.9, "mean_absolute_difference_as_percent_of_the_mean_size": 220.9, "mean_absolute_difference_in_changes_between_members_as_percent_of_their_mean_size": 68.0}, "HSE06 against r²SCAN+rVV10": {"on_each_member's_sign": {"agree": 2, "disagree": 2}, "on_each_pair's_order": {"agree": 6, "disagree": 0}, "mean_difference": 61.2, "mean_absolute_difference_as_percent_of_the_mean_size": 214.9, "mean_absolute_difference_in_changes_between_members_as_percent_of_their_mean_size": 64.2}}}, {"quantity": "the film's gap, in eV", "methods_and_checks": ["Single points, in VASP unless another code is named, on r²SCAN+rVV10 structures that the learned potential PET-MAD searched, at 0 K with static nuclei. One-shot HSE06 is HSE06's energy and levels on r²SCAN+rVV10's orbitals, without self-consistency. The crystals' ionisation energies in HSE06, one-shot or self-consistent, against 9 from photoemission on oxides and GaN: 7% off on average (our mark is 10%), and 3 are too large in size; the changes between them are 71% off (mark 50%), and 24 of 27 go the right way. This missed our marks. A search with twice the effort, from another seed, found a lower form, by over 0.02 J/m², in 3 of 34 films with an ending or moved ions that keep their phase. The largest gain was 0.09 J/m², or 8% of their mean surface energy. The records give the forms so found, but a film with no such start may have missed as much. With hydrogen on the faces, the levels depend on which of several nearly tied arrangements is lowest. In 33 of our first 94 watered films with several forms, those within 0.1 eV of each other differed by over 0.5 eV in the vacuum's step, and by up to 1.9 eV, or 30% of an ionisation energy. One-shot gaps are wider than self-consistent ones by 10% in TiO2, 32% in CeO2, and within 5% of them in our other compounds that had both."], "members": [{"member": "2 layers", "note": "A film that we count as having left this phase is 0.05 J/m² lower in r²SCAN+rVV10. It lies on another cut of the crystal than the one that breaks the fewest bonds, on which it ended higher or left its phase. Like films may lie on either cut, and a difference between them can be mainly due to that. Though it passes our marks, it may lie between the polar and antipolar phases, so its energy and stress aren't counted as its faces' own. The bare film that its change counts from lies on another cut of the crystal, so that change includes rearranging the film from one cut to the other. The bare film that its change counts from is only metastable, 0.49 J/m² over one that has left the phase, in r²SCAN+rVV10. It's so thin that its middle lacks one of the crystal's sorts of anion, so our marks don't show whether it keeps the crystal's polarisation, and no shift is given.", "r²SCAN+rVV10": 4.78, "one-shot HSE06": 5.53, "HSE06": 5.47}, {"member": "4 layers", "note": "The bare film that its change counts from is only metastable, 0.41 J/m² over one that has left the phase, in r²SCAN+rVV10.", "r²SCAN+rVV10": 5.06, "one-shot HSE06": 6.41, "HSE06": 6.27}, {"member": "6 layers", "note": "The bare film that its change counts from is only metastable, 0.44 J/m² over one that has left the phase, in r²SCAN+rVV10.", "r²SCAN+rVV10": 5.04, "one-shot HSE06": 6.38, "HSE06": 6.25}, {"member": "8 layers", "note": "The bare film that its change counts from is only metastable, 0.14 J/m² over one that has left the phase, in r²SCAN+rVV10.", "r²SCAN+rVV10": 5.04, "one-shot HSE06": 6.31, "HSE06": 6.21}], "agreement": {"margin": 0.05, "all methods": {"on_each_member's_sign": {"agree": 4, "disagree": 0}, "on_each_pair's_order": {"agree": 3, "disagree": 0, "too_close_to_tell": 3}}, "one-shot HSE06 against r²SCAN+rVV10": {"on_each_member's_sign": {"agree": 4, "disagree": 0}, "on_each_pair's_order": {"agree": 3, "disagree": 0, "too_close_to_tell": 3}, "mean_difference": 1.18, "mean_absolute_difference_as_percent_of_the_mean_size": 23.6, "mean_absolute_difference_in_changes_between_members_as_percent_of_their_mean_size": 222.6}, "HSE06 against r²SCAN+rVV10": {"on_each_member's_sign": {"agree": 4, "disagree": 0}, "on_each_pair's_order": {"agree": 3, "disagree": 0, "too_close_to_tell": 3}, "mean_difference": 1.07, "mean_absolute_difference_as_percent_of_the_mean_size": 21.5, "mean_absolute_difference_in_changes_between_members_as_percent_of_their_mean_size": 190.5}}}, {"quantity": "the crystal's ionisation energy through the film's faces, as their mean, in eV", "methods_and_checks": ["Single points, in VASP unless another code is named, on r²SCAN+rVV10 structures that the learned potential PET-MAD searched, at 0 K with static nuclei. One-shot HSE06 is HSE06's energy and levels on r²SCAN+rVV10's orbitals, without self-consistency. The crystals' ionisation energies in HSE06, one-shot or self-consistent, against 9 from photoemission on oxides and GaN: 7% off on average (our mark is 10%), and 3 are too large in size; the changes between them are 71% off (mark 50%), and 24 of 27 go the right way. This missed our marks. A search with twice the effort, from another seed, found a lower form, by over 0.02 J/m², in 3 of 34 films with an ending or moved ions that keep their phase. The largest gain was 0.09 J/m², or 8% of their mean surface energy. The records give the forms so found, but a film with no such start may have missed as much. With hydrogen on the faces, the levels depend on which of several nearly tied arrangements is lowest. In 33 of our first 94 watered films with several forms, those within 0.1 eV of each other differed by over 0.5 eV in the vacuum's step, and by up to 1.9 eV, or 30% of an ionisation energy. One-shot gaps are wider than self-consistent ones by 10% in TiO2, 32% in CeO2, and within 5% of them in our other compounds that had both."], "members": [{"member": "2 layers", "note": "A film that we count as having left this phase is 0.05 J/m² lower in r²SCAN+rVV10. It lies on another cut of the crystal than the one that breaks the fewest bonds, on which it ended higher or left its phase. Like films may lie on either cut, and a difference between them can be mainly due to that. Though it passes our marks, it may lie between the polar and antipolar phases, so its energy and stress aren't counted as its faces' own. The bare film that its change counts from lies on another cut of the crystal, so that change includes rearranging the film from one cut to the other. The bare film that its change counts from is only metastable, 0.49 J/m² over one that has left the phase, in r²SCAN+rVV10. It's so thin that its middle lacks one of the crystal's sorts of anion, so our marks don't show whether it keeps the crystal's polarisation, and no shift is given."}, {"member": "4 layers", "note": "The bare film that its change counts from is only metastable, 0.41 J/m² over one that has left the phase, in r²SCAN+rVV10.", "r²SCAN+rVV10": 7.26, "one-shot HSE06": 8.01, "HSE06": 8.05}, {"member": "6 layers", "note": "The bare film that its change counts from is only metastable, 0.44 J/m² over one that has left the phase, in r²SCAN+rVV10.", "r²SCAN+rVV10": 7.26, "one-shot HSE06": 8.02, "HSE06": 8.06}, {"member": "8 layers", "note": "The bare film that its change counts from is only metastable, 0.14 J/m² over one that has left the phase, in r²SCAN+rVV10.", "r²SCAN+rVV10": 7.26, "one-shot HSE06": 8.02, "HSE06": 8.05}], "agreement": {"margin": 0.05, "all methods": {"on_each_member's_sign": {"agree": 3, "disagree": 0}, "on_each_pair's_order": {"agree": 0, "disagree": 0, "too_close_to_tell": 3}}, "one-shot HSE06 against r²SCAN+rVV10": {"on_each_member's_sign": {"agree": 3, "disagree": 0}, "on_each_pair's_order": {"agree": 0, "disagree": 0, "too_close_to_tell": 3}, "mean_difference": 0.757, "mean_absolute_difference_as_percent_of_the_mean_size": 10.4, "mean_absolute_difference_in_changes_between_members_as_percent_of_their_mean_size": null}, "HSE06 against r²SCAN+rVV10": {"on_each_member's_sign": {"agree": 3, "disagree": 0}, "on_each_pair's_order": {"agree": 0, "disagree": 0, "too_close_to_tell": 3}, "mean_difference": 0.793, "mean_absolute_difference_as_percent_of_the_mean_size": 10.9, "mean_absolute_difference_in_changes_between_members_as_percent_of_their_mean_size": null}}}, {"quantity": "the energy of the change from the bare film, against free H2O at 0 K, in eV for each (H2O taken up)", "methods_and_checks": ["Single points, in VASP unless another code is named, on r²SCAN+rVV10 structures that the learned potential PET-MAD searched, at 0 K with static nuclei. One-shot HSE06 is HSE06's energy and levels on r²SCAN+rVV10's orbitals, without self-consistency. r²SCAN+rVV10's adsorption energies of water, with no vibrations, against 10 heats measured on oxides' powders: 39% off on average (our mark is 25%), and 10 are too large in size; the changes between them are 59% off (mark 50%), and 26 of 33 go the right way. This missed our marks. r²SCAN+rVV10's adsorption energies of water and ammonia, with no vibrations, against 6 from thermal desorption off single faces of TiO2 and MgO: 24% off on average (our mark is 25%), and 5 are too large in size; the changes between them are 40% off (mark 50%), and 6 of 6 go the right way. This met our marks. r²SCAN+rVV10's surface energies with water, against 7 measured on powders: 62% off on average (our mark is 25%), and 0 are too large in size; the changes between them are 92% off (mark 50%), and 13 of 17 go the right way. This missed our marks. A search with twice the effort, from another seed, found a lower form, by over 0.02 J/m², in 3 of 34 films with an ending or moved ions that keep their phase. The largest gain was 0.09 J/m², or 8% of their mean surface energy. The records give the forms so found, but a film with no such start may have missed as much."], "members": [{"member": "2 layers", "note": "A film that we count as having left this phase is 0.05 J/m² lower in r²SCAN+rVV10. It lies on another cut of the crystal than the one that breaks the fewest bonds, on which it ended higher or left its phase. Like films may lie on either cut, and a difference between them can be mainly due to that. Though it passes our marks, it may lie between the polar and antipolar phases, so its energy and stress aren't counted as its faces' own. The bare film that its change counts from lies on another cut of the crystal, so that change includes rearranging the film from one cut to the other. The bare film that its change counts from is only metastable, 0.49 J/m² over one that has left the phase, in r²SCAN+rVV10. It's so thin that its middle lacks one of the crystal's sorts of anion, so our marks don't show whether it keeps the crystal's polarisation, and no shift is given.", "r²SCAN+rVV10": -1.922, "r²SCAN": -1.757, "PBEsol": -1.651, "LDA": -2.098, "one-shot HSE06": -1.52, "HSE06": -1.52}, {"member": "4 layers", "note": "The bare film that its change counts from is only metastable, 0.41 J/m² over one that has left the phase, in r²SCAN+rVV10.", "r²SCAN+rVV10": -2.017, "r²SCAN": -1.849, "PBEsol": -1.726, "LDA": -2.148, "one-shot HSE06": -1.633, "HSE06": -1.632}, {"member": "6 layers", "note": "The bare film that its change counts from is only metastable, 0.44 J/m² over one that has left the phase, in r²SCAN+rVV10.", "r²SCAN+rVV10": -2.027, "r²SCAN": -1.859, "PBEsol": -1.736, "LDA": -2.158, "one-shot HSE06": -1.643, "HSE06": -1.642}, {"member": "8 layers", "note": "The bare film that its change counts from is only metastable, 0.14 J/m² over one that has left the phase, in r²SCAN+rVV10.", "r²SCAN+rVV10": -2.028, "r²SCAN": -1.86, "PBEsol": -1.737, "LDA": -2.159, "one-shot HSE06": -1.643, "HSE06": -1.643}], "agreement": {"margin": 0.03, "all methods": {"on_each_member's_sign": {"agree": 4, "disagree": 0}, "on_each_pair's_order": {"agree": 3, "disagree": 0, "too_close_to_tell": 3}}, "r²SCAN against r²SCAN+rVV10": {"on_each_member's_sign": {"agree": 4, "disagree": 0}, "on_each_pair's_order": {"agree": 3, "disagree": 0, "too_close_to_tell": 3}, "mean_difference": 0.167, "mean_absolute_difference_as_percent_of_the_mean_size": 8.4, "mean_absolute_difference_in_changes_between_members_as_percent_of_their_mean_size": 2.7}, "PBEsol against r²SCAN+rVV10": {"on_each_member's_sign": {"agree": 4, "disagree": 0}, "on_each_pair's_order": {"agree": 3, "disagree": 0, "too_close_to_tell": 3}, "mean_difference": 0.286, "mean_absolute_difference_as_percent_of_the_mean_size": 14.3, "mean_absolute_difference_in_changes_between_members_as_percent_of_their_mean_size": 18.3}, "LDA against r²SCAN+rVV10": {"on_each_member's_sign": {"agree": 4, "disagree": 0}, "on_each_pair's_order": {"agree": 3, "disagree": 0, "too_close_to_tell": 3}, "mean_difference": -0.142, "mean_absolute_difference_as_percent_of_the_mean_size": 7.1, "mean_absolute_difference_in_changes_between_members_as_percent_of_their_mean_size": 41.2}, "one-shot HSE06 against r²SCAN+rVV10": {"on_each_member's_sign": {"agree": 4, "disagree": 0}, "on_each_pair's_order": {"agree": 3, "disagree": 0, "too_close_to_tell": 3}, "mean_difference": 0.389, "mean_absolute_difference_as_percent_of_the_mean_size": 19.5, "mean_absolute_difference_in_changes_between_members_as_percent_of_their_mean_size": 16.8}, "HSE06 against r²SCAN+rVV10": {"on_each_member's_sign": {"agree": 4, "disagree": 0}, "on_each_pair's_order": {"agree": 3, "disagree": 0, "too_close_to_tell": 3}, "mean_difference": 0.389, "mean_absolute_difference_as_percent_of_the_mean_size": 19.5, "mean_absolute_difference_in_changes_between_members_as_percent_of_their_mean_size": 15.5}}}, {"quantity": "the mean surface stress, in N/m", "methods_and_checks": ["Single points, in VASP unless another code is named, on r²SCAN+rVV10 structures that the learned potential PET-MAD searched, at 0 K with static nuclei. One-shot HSE06 is HSE06's energy and levels on r²SCAN+rVV10's orbitals, without self-consistency. It hasn't been checked against measurements. A search with twice the effort, from another seed, found a lower form, by over 0.02 J/m², in 3 of 34 films with an ending or moved ions that keep their phase. The largest gain was 0.09 J/m², or 8% of their mean surface energy. The records give the forms so found, but a film with no such start may have missed as much."], "members": [{"member": "2 layers", "note": "A film that we count as having left this phase is 0.05 J/m² lower in r²SCAN+rVV10. It lies on another cut of the crystal than the one that breaks the fewest bonds, on which it ended higher or left its phase. Like films may lie on either cut, and a difference between them can be mainly due to that. Though it passes our marks, it may lie between the polar and antipolar phases, so its energy and stress aren't counted as its faces' own. The bare film that its change counts from lies on another cut of the crystal, so that change includes rearranging the film from one cut to the other. The bare film that its change counts from is only metastable, 0.49 J/m² over one that has left the phase, in r²SCAN+rVV10. It's so thin that its middle lacks one of the crystal's sorts of anion, so our marks don't show whether it keeps the crystal's polarisation, and no shift is given."}, {"member": "4 layers", "note": "The bare film that its change counts from is only metastable, 0.41 J/m² over one that has left the phase, in r²SCAN+rVV10.", "r²SCAN+rVV10": -1.59}, {"member": "6 layers", "note": "The bare film that its change counts from is only metastable, 0.44 J/m² over one that has left the phase, in r²SCAN+rVV10.", "r²SCAN+rVV10": -1.53}, {"member": "8 layers", "note": "The bare film that its change counts from is only metastable, 0.14 J/m² over one that has left the phase, in r²SCAN+rVV10.", "r²SCAN+rVV10": -1.48}]}, {"quantity": "the polar shift in the film's middle, as a percentage of the crystal's", "methods_and_checks": ["Single points, in VASP unless another code is named, on r²SCAN+rVV10 structures that the learned potential PET-MAD searched, at 0 K with static nuclei. One-shot HSE06 is HSE06's energy and levels on r²SCAN+rVV10's orbitals, without self-consistency. It hasn't been checked against measurements. A search with twice the effort, from another seed, found a lower form, by over 0.02 J/m², in 3 of 34 films with an ending or moved ions that keep their phase. The largest gain was 0.09 J/m², or 8% of their mean surface energy. The records give the forms so found, but a film with no such start may have missed as much. With hydrogen on the faces, the levels depend on which of several nearly tied arrangements is lowest. In 33 of our first 94 watered films with several forms, those within 0.1 eV of each other differed by over 0.5 eV in the vacuum's step, and by up to 1.9 eV, or 30% of an ionisation energy."], "members": [{"member": "4 layers", "note": "The bare film that its change counts from is only metastable, 0.41 J/m² over one that has left the phase, in r²SCAN+rVV10.", "r²SCAN+rVV10": 104.0}, {"member": "6 layers", "note": "The bare film that its change counts from is only metastable, 0.44 J/m² over one that has left the phase, in r²SCAN+rVV10.", "r²SCAN+rVV10": 104.0}, {"member": "8 layers", "note": "The bare film that its change counts from is only metastable, 0.14 J/m² over one that has left the phase, in r²SCAN+rVV10.", "r²SCAN+rVV10": 102.0}]}]}